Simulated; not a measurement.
{"formula": "Sc4CSe3", "space_group": "Cmmm", "property": "band gap", "method": {"name": "HSE06, without phonons or spin–orbit coupling", "program": "dft", "known_error": "In our tests HSE06 closed several narrow gaps, of up to 0.3 eV, and an optical one of 0.75 eV. A zero can also be false where the real crystal has a lower symmetry."}, "notes": ["The calculation keeps the crystal's symmetry, so it could miss a gap that needs orbitals or charges to order, or atoms to pair."], "structure": {"cell": {"a": 7.588, "b": 10.619, "c": 3.666}, "sites": [["Sc", "4g", 0.2936, 0, 0], ["Sc", "4j", 0, 0.2828, 0.5], ["C", "2c", 0.5, 0, 0.5], ["Se", "2d", 0, 0, 0.5], ["Se", "4e", 0.25, 0.25, 0]], "relaxed_in": "r²SCAN", "starting_structure": "a calculated one from the Alexandria database"}, "values": {"band_gap_eV": 0.0}, "ground_state": {"method": "r²SCAN", "program": "dft", "energy_above_hull_meV_per_atom": 19, "band_gap_eV": 0.0, "magnetic_order": "none"}, "run_times": {"this_property": ["HSE06 single point with band energies (8 atoms, 96 k-points, bands at 6 k-points): 12 s on 16 vCPUs (AMD EPYC)."]}}